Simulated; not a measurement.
{"formula": "Cu4PdS4", "space_group": "I-42m", "property": "plasma frequency and Fermi velocity", "method": {"name": "r²SCAN", "program": "The DFT code and BoltzTraP2 26.3.1", "known_error": "In our tests on 28 metals, its plasma frequencies missed the measured ones by 13% in the median and were mostly too high, most of all in the magnets Fe and FeSn, at 1.7 and 2.6 times the measured."}, "notes": ["BoltzTraP2 interpolated the bands from 153 irreducible k-points. The sums over the Fermi surface are at 300 K, without spin–orbit coupling. The plasma frequency is Drude's, unscreened. All electrons are taken to have one mean free path λ, which isn't calculated. Correlations that make electrons heavier are left out."], "values": {"plasma_frequency_eV": 2.85, "rms_fermi_velocity_1e5_m_per_s": 2.92, "resistivity_times_mean_free_path_1e-16_ohm_m2": 19.2, "lowest_plasma_frequency_eV": 2.23, "highest_plasma_frequency_eV": 3.11, "resistivity_times_mean_free_path_along_best_axis_1e-16_ohm_m2": 15.7, "resistivity_times_mean_free_path_along_worst_axis_1e-16_ohm_m2": 35.2}, "structure": {"cell": {"a": 5.308, "c": 10.763}, "sites": [["Cu", "4c", 0, 0.5, 0], ["Cu", "4e", 0, 0, 0.2436], ["Pd", "2a", 0, 0, 0], ["S", "8i", 0.237, 0.237, 0.3707]], "relaxed_in": "r²SCAN", "starting_structure": "a calculated one from the Alexandria database"}, "ground_state": {"method": "r²SCAN", "program": "dft", "energy_above_hull_meV_per_atom": 110, "magnetic_order": "none"}, "notes_on_the_results": {"notes": ["The plasma frequency is 3.11 eV in the ab plane and 2.23 along c, with a root mean square of 2.85. On their own k-mesh, these sums have 0.61 states per eV and atom at the Fermi level.", "The resistivity times λ is 15.7 × 10⁻¹⁶ Ω m² in the ab plane and 35.2 along c, with a harmonic mean of 19.2."]}, "run_times": {"this_property": ["r²SCAN single point with band energies (9 atoms, 288 k-points, bands at 50 k-points): 24 s on 4 vCPUs (Intel Xeon).", "r²SCAN single point with band energies, 2 runs (9 atoms, 288 k-points): 13 s (bands at 320 k-points) and 39 s (bands at 153 k-points) on 16 vCPUs.", "BoltzTraP2, band interpolation and Boltzmann transport, 2 runs (9 atoms, 5 bands): 4 s (50 irreducible k-points) and 5 s (153 irreducible k-points) on 4 vCPUs (AMD EPYC).", "Together these used 16 vCPU-minutes."]}}